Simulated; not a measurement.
{"formula": "CaSnO3", "space_group": "Pnma", "property": "point defect", "of": {"defect": "F on O's site", "site": ["O", "4c", 0.4614, 0.25, 0.6036]}, "method": {"name": "r²SCAN supercell at one k-point, searched from several starting structures in PBEsol, corrected for its size, and set against HSE06's band edges", "program": "VASP 6.6.1, with our DFT code for the band edges and the permittivity, and pydefect 0.10.1 for the correction", "known_error": "Twenty donors' levels were 0.15 eV from measured ones on average, but the seven deeper than 0.1 eV were 0.4 off and the worst 1.4; formation energies were 0.5 eV off for Schottky and Frenkel pairs, nearly all in halides, and a like calculation of neutral oxygen vacancies was 0.8 eV off."}, "notes": ["The remaining notes are on the crystal's structure and ground state.", "The gap in r²SCAN is typically 20 to 30% too narrow, by our tests."], "caution": "Some of these results are doubtful; see the notes after them.", "structure": {"cell": {"a": 5.684, "b": 7.894, "c": 5.513}, "sites": [["Ca", "4c", 0.0533, 0.25, 0.4859], ["Sn", "4a", 0, 0, 0], ["O", "4c", 0.4614, 0.25, 0.6036], ["O", "8d", 0.2013, 0.5543, 0.6979]], "relaxed_in": "r²SCAN", "starting_structure": "a measured one from the Crystallography Open Database"}, "values": {"host_band_gap_eV": 4.19, "stable_charges": [1, 0], "transition_levels": [{"charges": "+1/0", "above_valence_band_eV": 4.16, "below_conduction_band_eV": 0.02, "kind": "shallow donor"}], "formation_energy_with_fermi_level_at_valence_band_top_eV": {"+1": -2.41, "0": 1.76}, "formation_energy_with_fermi_level_in_mid_gap_eV": -0.31, "growth_for_these_energies": {"favours_the_defect": "most", "chemical_potentials_from_elements_at_0_K_eV": {"F": -4.32, "O": -2.8}, "in_equilibrium_with": ["elemental Sn", "solid CaF₂ from the Materials Project", "solid SnO₂ from the Materials Project"]}}, "ground_state": {"method": "r²SCAN", "program": "our DFT code", "energy_above_hull_meV_per_atom": 0, "magnetic_order": "none"}, "notes_on_the_results": {"notes": ["Charges from +1 to −1 were calculated, in a supercell of 80 atoms whose images lie 11.0 Å apart. There, at one mean-value k-point, away from Γ, VASP relaxed ten defect structures with PBEsol, and then, with r²SCAN, the best at each charge that the defect held. A relaxation stops, often at its first step in the second functional, once it is predicted to gain under 4 meV more in the first or 8 meV in the second, and that gain is counted. One that runs out of steps may have up to 50 meV left. The size correction (after Kumagai and Oba) uses a static permittivity of 14 to 21 by axis. Of two sites it is on the one that is lowest at a charge of +1, by 0.02 eV in PBEsol. Its other charges were started only there, and on another site its levels may differ.", "Aligned by the mean electrostatic potential, HSE06's valence-band top lies 0.80 eV below r²SCAN's, and its conduction-band bottom 0.11 eV above r²SCAN's, whose gap is 3.27 eV with the supercell's settings. These values leave out spin–orbit coupling, which hardly changes the ground state's gap. Unless it is said below, a deep level stays put while those edges move, so its depth changes by that edge's shift.", "The level (+1/0) is shallow: no deeper state of its electron was found by a search that began in PBEsol, and a hydrogen-like model with a calculated band mass of 0.41 free-electron masses binds it by roughly 0.022 eV.", "At a charge of +1, it has 2 Sn at 2.22 Å and 2 Ca at 2.38 to 2.48 Å, where O had 2 Sn at 2.07 Å and 2 Ca at 2.32 to 2.41 Å.", "At a charge of −1 the extra electrons spread widely from each of the search's usual starting structures that settled in PBEsol, whose conduction band lies too low. So four distorted starting structures were relaxed again at a k-point where that band lies 0.59 eV higher. The lowest structure that kept those electrons localised was relaxed in r²SCAN at the usual k-point, and kept them there too.", "With the Fermi level at the valence-band top, the formation energy is 6.96 eV at a charge of −1. By these runs that charge is never stable, and in a larger cell the defect may not keep it.", "F₂ and O₂ are taken as no richer than at 1000 K and 1 bar, and all else is at 0 K. With the Fermi level less than 2.41 eV above the valence-band top its energy is below zero, so it would form until it had pushed the Fermi level back.", "Only the nearest neighbours are listed, so longer bonds may be left out. HSE06 often makes so wide a gap too narrow, by a few tenths of an eV or, in the widest, by over 2 eV, so levels may lie further from one edge or both than is given, and one just inside the true gap may be missed. The edges' error also passes into the formation energies of charged states, and of those with a shallow or localised carrier."]}, "run_times": {"this_property": ["Our DFT code, r²SCAN single point (20 atoms, 36 k-points): 11 s on 4 vCPUs (AMD EPYC).", "Our DFT code, HSE06 single point with band energies (20 atoms, 24 k-points, bands at 3 k-points): 56 s on 16 vCPUs (AMD EPYC).", "Our DFT code, r²SCAN single point with band energies (20 atoms, 90 k-points, bands at 4 k-points): 15 s on 4 vCPUs (AMD EPYC).", "Our DFT code, r²SCAN DFPT Γ-point phonons, permittivity and Born charges with their ground state (20 atoms, 36 k-points, further k-points of its own for the field's response): 36 s on 16 vCPUs (AMD EPYC).", "pydefect, finite-size charge corrections, 13 runs: 2 to 3 s each on 4 vCPUs (AMD EPYC), summing to 28 s.", "Its runs, timed or not, include those on the perfect crystal, and any on an element, but not those behind its hull of competing phases."]}}